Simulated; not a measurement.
{"formula": "ZnGe0.25Si0.75As2", "space_group": "I-42d", "property": "random alloy", "of": {"alloy": "ZnGe1-xSixAs2", "x": 0.75}, "method": {"name": "r²SCAN on a special quasirandom cell of 112 atoms, at 0 K and without the entropy of mixing; the gap is HSE06's without spin–orbit coupling, self-consistent on one k-point, plus what a dense mesh adds in the end members, and with degenerate band edges averaged", "program": "The DFT code, and icet 4.0 for the arrangement", "known_error": "In our tests on 14 alloys of tetrahedral semiconductors, the gap (with spin–orbit coupling, where that was calculated) was on average 0.2 eV narrower than the measured one (mostly at low temperature); outside the nitrides the bowing was on average 0.1 eV off, and usually too small; and six alloys' interaction parameters lay on average 0.03 eV from those fitted to phase diagrams, usually above."}, "notes": ["A point with no name holds a band edge of an end member, and in the alloy may lie on a valley's slope.", "The gap with spin–orbit coupling is HSE06's, less the 0.06 eV that the coupling takes from the end members' gaps in r²SCAN, in proportion.", "The distances are means over each shared site's 4 nearest atoms.", "Coordinates of k are in the reciprocal axes of the conventional cell."], "caution": "Some of these results are doubtful; see the notes after them.", "structure": {"cell": {"a": 5.622, "c": 10.998}, "sites": [["Zn", "4a", 0, 0, 0], [{"Ge": 0.25, "Si": 0.75}, "4b", 0, 0, 0.5], ["As", "8d", 0.2599, 0.25, 0.125]], "relaxed_in": "r²SCAN", "starting_structure": "one between the relaxed ZnGeAs2 and ZnSiAs2, both begun in the structure of ZnGeAs2, which is a measured one from the Crystallography Open Database"}, "values": {"band_gap_eV": 1.76, "band_gap_with_spin_orbit_eV": 1.7, "gap_type": null, "valence_top_at": "Γ", "conduction_bottom_at": "Γ", "gaps_to_the_conduction_edge_at_other_points_eV": {"zone-boundary point k = (0.5, 0.5, 0)": 1.78, "near k = (0.07, 0, 1)": 1.79}, "end_members_gaps_in_this_structure_eV": {"ZnGeAs2": 1.04, "ZnSiAs2": 1.77}, "mixing_energy_meV_per_atom": 0.8, "interaction_parameter_eV_per_shared_site": 0.017, "formation_energy_eV_per_atom": -0.266, "density_g_per_cm3": 4.86, "volume_Å3_per_atom": 21.72, "volume_above_vegards_law_percent": 0.0, "mean_nearest_neighbour_distances_Å": {"Ge–As": 2.43, "Si–As": 2.37}}, "ground_state": {"method": "r²SCAN", "program": "dft", "energy_above_hull_meV_per_atom": 1}, "notes_on_the_results": {"notes": ["The gap lies 0.17 eV above the line between the end members', probably because one band edge is a different state in each end member, and the two states cross in between: in four of seven chalcopyrite alloys with Si, our gaps first rose steeply with x, and then far less or not at all. The bowing is then taken between unlike states.", "The direct and indirect gaps are too close to tell which is the smaller.", "The structure is the supercell's average, in ZnGeAs2's symmetry, and the atoms lie up to 0.07 Å from its sites. A learned potential took the relaxation's first steps, and DFT finished it.", "The formation energy is relative to hcp Zn, diamond Ge, diamond Si and black As (not its usual form)."]}, "run_times": {"this_property": ["r²SCAN single point, 3 runs (8 atoms): from 9 s (75 k-points, spin-polarised) to 9 s (200 k-points) on 4 vCPUs (AMD EPYC), summing to 27 s.", "r²SCAN relaxation (8 atoms, 5×5×5 k-mesh, 5 steps): 12 s on 4 vCPUs (AMD EPYC).", "r²SCAN single point with band energies, 2 runs (8 atoms, 147 k-points): 9 s (bands at 13 k-points) and 14 s (bands at 70 k-points) on 4 vCPUs (AMD EPYC).", "The learned potential PET-MAD, first guess at the structure, which DFT may not use (8 atoms): 11 s on 4 vCPUs (AMD EPYC).", "r²SCAN single point, 4 runs (8 atoms): from 11 s (245 k-points) to 23 s (112 k-points) on 4 vCPUs (AMD EPYC), summing to 69 s.", "r²SCAN relaxation (8 atoms, 75 k-points, 5 steps): 12 s on 4 vCPUs (AMD EPYC).", "r²SCAN relaxation (112 atoms, 2×2×2 k-mesh, 4 steps): 2.2 min on 16 vCPUs (AMD EPYC).", "r²SCAN single point with band energies, 4 runs (8 atoms): from 9 s (75 k-points, bands at 21 k-points) to 12 s (14 k-points, bands at 4 k-points) on 4 vCPUs (AMD EPYC), summing to 44 s.", "r²SCAN single point with band energies (112 atoms, 1 k-point, bands at 7 k-points): 91 s on 16 vCPUs (AMD EPYC).", "The learned potential PET-MAD, relaxations of the shaken end members, with the choice of their supercell (112 atoms): 93 s on 4 vCPUs (AMD EPYC).", "HSE06 single point with band energies, 4 runs (8 atoms, bands at 4 k-points): from 21 s (14 k-points) to 24 s (5×5×5 k-mesh) on 16 vCPUs (AMD EPYC), summing to 89 s.", "icet and the learned potential PET-MAD, search for a special quasirandom structure, and its relaxation to start DFT from (112 atoms): 23 s on 4 vCPUs (Intel Xeon).", "r²SCAN+SOC single point with band energies, 2 runs (8 atoms, 14 k-points, bands at 4 k-points): 26 to 27 s each on 4 vCPUs (AMD EPYC).", "HSE06 single point with unfolded bands (112 atoms, 1 k-point, bands at 3 k-points): 60 min on 32 vCPUs (AMD EPYC).", "Together these used 34 vCPU-hours.", "Its runs, timed or not, include those on its pure end members."]}}